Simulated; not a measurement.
{"formula": "Hf4AlC2S", "space_group": "P-6m2", "property": "optical response and colour of a metal", "method": {"name": "r²SCAN", "program": "dft", "known_error": "In our tests on 21 metals, its reflectance near 633 nm missed the measured one by 4 percentage points in the median, but by 19 to 28 in copper, TiN and AuAl₂, and in an earlier test by 38 in VN."}, "notes": ["The spectrum is that of independent particles, without local fields or spin–orbit coupling. The free electrons' damping isn't calculated, but taken as 0.1 eV. The transitions between bands are smeared by 0.1 eV, and their lifetimes, which would smooth peaks and dips, are left out.", "A reflectance is a flat surface's at normal incidence, and the colour is that of its mirror reflection in daylight. They and ε are means over polarisations. The film is free-standing and has that mean ε, and the sunlight is AM1.5G. The sphere is far smaller than the wavelength, and a value for a range is a mean over photon energy.", "The lowest plasmon is taken as the first energy at which ε₁ rises through zero with an ε₂ under 2, or under 5 if that zero is sharp. The strongest peak of energy loss can lie far higher. Over 8 eV ε₁ often grazes zero, so the plasmon can be many eV wide, and another zero could have counted. Its energy hasn't been tested against measurement."], "structure": {"cell": {"a": 3.323, "c": 13.15}, "sites": [["Hf", "2g", 0, 0, 0.3616], ["Hf", "2h", "1/3", "2/3", 0.1753], ["Al", "1a", 0, 0, 0], ["C", "2i", "2/3", "1/3", 0.2697], ["S", "1d", "1/3", "2/3", 0.5]], "relaxed_in": "r²SCAN", "starting_structure": "a calculated one from the Open Quantum Materials Database"}, "values": {"unscreened_plasma_energy_of_free_electrons_eV": 3.17, "least_unscreened_plasma_energy_over_polarisations_eV": 1.91, "polarisation_of_plasmon_and_onset": "across c", "lowest_plasmon_eV": 20.18, "interband_onset_eV": null, "reflectance_percent": {"450 nm": 41, "550 nm": 44, "633 nm": 51, "650 nm": 52}, "permittivity_at_633_nm": {"ε1": 0.44, "ε2": 16}, "interband_ε2": {"0.5 eV": 38, "0.75 eV": 36, "1 eV": 28, "1.25 eV": 20, "1.5 eV": 21, "2 eV": 15, "3 eV": 13, "5 eV": 8.9}, "colour_CIELAB": {"L*": 73, "a*": 4, "b*": 4, "C*": 6}, "sunlight_absorbed_by_an_opaque_piece_percent": 49, "daylight_through_a_10_nm_film_percent": 32, "width_of_hyperbolic_range_eV": 0.0, "absorption_of_a_small_sphere_in_water_um2_per_um3": {"400 to 700 nm": 16, "700 to 1350 nm": 5.4}, "mean_interband_ε2_from_800_to_2500_nm": 29}, "ground_state": {"method": "r²SCAN", "program": "dft", "energy_above_hull_meV_per_atom": 11, "magnetic_order": "none"}, "notes_on_the_results": {"notes": ["The free electrons' plasma energy is 3.17 eV (3.6 across c and 1.9 along c). The plasmon is given for light polarised across c, where the crystal conducts best. That polarisation's ε₁ first rises through zero at 0.79 eV, but with an ε₂ of 37 that is too damped to count as a plasmon. The lowest zero that is sharp, or has little loss, is the plasmon at 20.18 eV.", "Up to 8 eV, the mean ε₂ of the transitions between bands has a local peak of 43 at 0.6 eV. For light polarised across c, the ε₂ of the transitions between bands is already over 1 at 0.3 eV, the lowest energy that is looked at, so no onset is given. A clear window, in which it stays under 1 just above the plasmon, is looked for only where the plasmon lies under 5 eV.", "At 633 nm, by axis, ε is −1.6 + 14i across c and 4.6 + 20i along c.", "The absorption of a small sphere of it in water has no strong, clear peak between 0.5 and 5 eV, but rises to 46 μm² per μm³ by 5 eV. The sphere's plasmon needs ε₁ near −3.5 and a small ε₂.", "From 0.3 eV, the lowest energy that is looked at, to 0.78 eV, ε₁ is negative for one polarisation and positive for another, and that is the widest of several such stretches. But to count as hyperbolic it has to be larger in size than ε₂ in both, and no such range is 0.05 eV wide. Within that stretch it comes nearest at 0.36 eV, where ε is −47 + 52i across c and 30 + 35i along c."]}, "run_times": {"this_property": ["r²SCAN single point with independent-particle optics (8 atoms, 676 k-points, 120 bands, k·p interpolation between the k-points): 95 s on 4 vCPUs (AMD EPYC)."]}}